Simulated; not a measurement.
{"formula": "Pt2Ga2O7", "space_group": "Fd-3m", "property": "relaxed structure and formation energy", "method": {"name": "r²SCAN", "program": "dft", "known_error": "On oxides and halides in our tests, it missed measured formation enthalpies by 0.07 eV per atom and volumes by 1% on average. Its competing phases and elements may have used any of our builds. Put on one zero, their energies agreed within 0.13 meV per atom in nine of ten, but about one magnetic run in fifty ended in another state."}, "notes": ["A learned potential took the relaxation's first steps, and DFT finished it. No distortion of lower symmetry was looked for, except any that an order of spins or orbitals brings, so the crystal may be unstable against one.", "The values with spin–orbit coupling rest on a further run, with no atom moved. All the others leave it out.", "The hull is built from a list of measured and predicted phases of these elements, in the same method. Most of those were relaxed by a learned potential and then loosely by DFT, which in a few left the potential's cell as it was.", "In our tests the cohesive energies of 22 transition metals missed by 0.4 eV per atom on average, and a compound carries its elements' errors in proportion.", "A label such as O1 counts that element's sites, in the structure's order.", "The formation energy is relative to fcc Pt, α-Ga and O₂ molecules.", "Our list of phases has no other structure of this formula, so none was compared.", "In our tests on compounds of Rh, Ir, Pd, Pt or Au with oxygen or a halogen, the gap in r²SCAN was typically 30 to 50% narrower than HSE06's, which may itself be too wide."], "values": {"formation_energy_eV_per_atom": -1.182, "energy_above_hull_meV_per_atom": 107, "cohesive_energy_eV_per_atom": 4.54, "band_gap_eV": 3.17, "gap_is_direct": false, "least_direct_gap_eV": 3.24, "density_g_per_cm3": 9.44, "volume_Å3_per_atom": 10.26, "magnetic_order": "none", "formation_energy_with_spin_orbit_eV_per_atom": -1.192, "band_gap_with_spin_orbit_eV": 3.16, "least_direct_gap_with_spin_orbit_eV": 3.16, "dimensions_of_bonding": 3, "is_polar": false, "nearest_neighbours_Å": {"Pt–O": 1.97, "Ga–O": 2.09}, "neighbours": {"Pt": "6 O at 1.97 Å", "Ga": "8 O (2 at 2.09 and 6 at 2.23 Å) [GaO₈ cube]", "O1": "4 Ga at 2.09 Å", "O2": "2 Pt at 1.97 Å (120° apart) and 2 Ga at 2.23 Å"}, "shortest_distances_of_other_pairs_Å": {"Pt–Pt": 3.42, "Pt–Ga": 3.42, "Ga–Ga": 3.42}, "lowest_mixture_of_other_formulas": [{"formula": "PtO2", "space_group": "Pnnm", "share_of_atoms": 0.545, "formation_energy_eV_per_atom": -0.625, "structure_is_from": "the Materials Project"}, {"formula": "Ga2O3", "space_group": "C2/m", "share_of_atoms": 0.455, "formation_energy_eV_per_atom": -2.087, "structure_is_from": "the Materials Project"}], "energy_above_that_mixture_meV_per_atom": 107}, "structure": {"origin_choice": 2, "cell": {"a": 9.664}, "sites": [["Pt", "16c", 0, 0, 0], ["Ga", "16d", 0.5, 0.5, 0.5], ["O", "8b", 0.375, 0.375, 0.375], ["O", "48f", 0.3523, 0.125, 0.125]], "relaxed_in": "r²SCAN", "before_relaxation": {"source": "a calculated one from the Alexandria database", "space_group": "Fd-3m", "origin_choice": 2, "cell": {"a": 9.807}, "sites": [["Pt", "16c", 0, 0, 0], ["Ga", "16d", 0.5, 0.5, 0.5], ["O", "8b", 0.375, 0.375, 0.375], ["O", "48f", 0.3519, 0.125, 0.125]]}}, "notes_on_the_results": {"notes": ["Through its 6 O, Pt shares edges with 6 Ga, and corners with 6 Pt (Pt–O–Pt 120°). Through its 8 O, Ga shares edges with 6 Pt and 6 Ga.", "No moments survive from a start with parallel spins.", "The band gap is indirect, from Γ to L. The least direct gap lies at Γ."]}, "run_times": {"relaxation_and_ground_state": ["The learned potential PET-MAD, first guess at the structure, which DFT may not use (22 atoms): 20 s on 4 vCPUs (AMD EPYC).", "r²SCAN single point, 3 runs (22 atoms): from 6 s (3×3×3 k-mesh) to 14 s (6×6×6 k-mesh) on 4 vCPUs (AMD EPYC), summing to 34 s.", "r²SCAN relaxation (22 atoms, 4×4×4 k-mesh, 5 steps): 15 s on 4 vCPUs (AMD EPYC).", "r²SCAN single point with band energies, 2 runs (22 atoms, 4×4×4 k-mesh): 10 s (bands at 5 k-points) and 14 s (bands at 20 k-points) on 4 vCPUs (AMD EPYC).", "r²SCAN+SOC single point with band energies (22 atoms, 3×3×3 k-mesh, bands at 6 k-points): 6 s on 16 vCPUs (AMD EPYC).", "Together these used 7.8 vCPU-minutes."]}}